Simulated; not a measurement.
{"formula": "BaSn2O3", "space_group": "Pnn2", "property": "Mössbauer parameters", "of": {"nucleus": "119Sn"}, "method": {"name": "r²SCAN", "program": "dft", "known_error": "In our tests its isomer shifts missed 27 measured ones by 0.12 mm/s on average, and its splittings were typically a quarter off, and too large for tin(II)."}, "notes": ["The parameters are for atoms at rest. Velocities are for the γ ray of 23.87 keV. The splitting has the sign of eQVzz, for the excited level's tabulated quadrupole moment Q of −132 mb (Stone, IAEA, INDC(NDS)-0833, 2021). A site's number counts its element's sites in the structure's order.", "The isomer shift is against CaSnO₃ or SnO₂, from the density at the nucleus by a straight line that is fitted to the measured shifts of 27 sites. How well it ranks similar crystals hasn't been tested.", "Spin–orbit coupling is left out, which can move the gradients at and beside Sn. In our tests it moved some heavy elements' by next to nothing, and Bi's in Bi₂Se₃ by over half."], "caution": "The crystal's structure or ground state is in some doubt; see the notes after the results.", "values": {"sites": {"Sn1": {"isomer_shift_mm_per_s": 2.17, "quadrupole_splitting_mm_per_s": 2.22, "Vzz_1e21_V_per_m2": -25.7, "asymmetry": 0.51, "Vzz_axis": "at 62° to its shortest bond (to O)"}, "Sn2": {"isomer_shift_mm_per_s": 2.27, "quadrupole_splitting_mm_per_s": 2.29, "Vzz_1e21_V_per_m2": -27.1, "asymmetry": 0.36, "Vzz_axis": "at 59° to its shortest bond (to O)"}}, "mean_isomer_shift_mm_per_s": 2.22}, "structure": {"cell": {"a": 5.822, "b": 10.691, "c": 8.25}, "sites": [["Ba", "2a", 0, 0, 0], ["Ba", "2a", 0, 0, 0.4931], ["Sn", "4c", 0.0041, 0.3203, 0.7409], ["Sn", "4c", 0.0288, 0.3261, 0.2202], ["O", "4c", 0.087, 0.3442, 0.977], ["O", "4c", 0.1229, 0.8618, 0.7579], ["O", "4c", 0.1496, 0.1411, 0.2463]], "relaxed_in": "r²SCAN", "starting_structure": "a calculated one from the Open Quantum Materials Database"}, "ground_state": {"method": "r²SCAN", "program": "dft", "energy_above_hull_meV_per_atom": 98, "magnetic_order": "none"}, "notes_on_the_results": {"notes": ["By Löwdin's projections, Sn1's valence shell holds 1.41 s and 1.69 p electrons, of which the p orbital along the axis of Vzz holds 0.79 electrons, and the two across it 0.45 each on average; Sn2's valence shell holds 1.44 s and 1.68 p electrons, of which the p orbital along the axis of Vzz holds 0.77 electrons, and the two across it 0.45 each on average. These counts move charge from anions to cations, so they compare only between sites with like neighbours, and to about 0.03 electron. In our tests such counts followed large changes of a gradient, but not always those of about 10%. In a few test crystals an s electron was worth about +3.6 mm/s of shift, and a p electron −0.4.", "The remaining notes are on the crystal's structure and ground state.", "Another structure of this formula, one from OQMD in space group C2/c, lies 15 meV per atom below the crystal.", "At its size, the gap in r²SCAN is typically 20 to 40% too narrow, by our tests, and can be under half the real one."]}, "run_times": {"this_property": ["r²SCAN single point with electric field gradients (24 atoms, 80 k-points): 18 s on 16 vCPUs (AMD EPYC).", "r²SCAN single point (24 atoms, 80 k-points): 21 s on 16 vCPUs (AMD EPYC).", "Together these used 10 vCPU-minutes."]}}